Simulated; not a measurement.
{"formula": "Fe3Pt5", "space_group": "Cmmm", "property": "magnetocrystalline anisotropy and orbital moments", "method": {"name": "r²SCAN with spin–orbit coupling, in the projected form, by second variation, summed by tetrahedra, without the spins' canting", "program": "dft", "known_error": "On 20 ferromagnetic metals in our tests, given their measured structures and orders, it had the measured easy direction for 16 and the anisotropy constant within a factor of two for 10, but another order can reverse its sign. r²SCAN has no unique form for spins that can tilt. On 60 random magnets with small cells, in the DFT code but with smearing, older PAW data and coarser k-meshes, the spin–orbit part in its multicollinear form, which we trust less, differed from the projected form's by a median of 21%, and had the other sign for 6."}, "notes": ["With so heavy an element, second variation can be a third off a self-consistent result.", "The anisotropy is for 0 K, and includes the dipolar energy. We haven't tested the orbital moments against measurements.", "The remaining notes are on the crystal's structure and ground state.", "r²SCAN puts the magnetic metals Cr, Fe and Co too low in energy beside many of their compounds, so one that has been made can seem unstable, most of all where that element is among its competing phases.", "r²SCAN can give a metal moments that are too large, or that the real one lacks, and can choose the wrong order."], "values": {"anisotropy_constant_MJ_per_m3": 1.06, "anisotropy_energy_meV_per_magnetic_atom": 0.25, "easy_axis": "[1 0.13 0]", "hard_axis": "[−0.14 1 0]", "direction_is_clear_of_the_k_point_error": true, "orbital_moments_μB": {"spins along [1 0.13 0]": {"Fe1": 0.052, "Fe2": 0.055, "Pt2": 0.057, "Pt3": 0.047}, "spins along c": {"Fe1": 0.039, "Fe2": 0.058, "Pt2": 0.07, "Pt3": 0.059}}}, "structure": {"cell": {"a": 7.648, "b": 7.756, "c": 3.862}, "sites": [["Fe", "2a", 0, 0, 0], ["Fe", "4j", 0, 0.2541, 0.5], ["Pt", "2b", 0.5, 0, 0], ["Pt", "4e", 0.25, 0.25, 0], ["Pt", "4h", 0.235, 0, 0.5]], "relaxed_in": "r²SCAN", "starting_structure": "a calculated one from the Alexandria database"}, "ground_state": {"method": "r²SCAN", "program": "dft", "energy_above_hull_meV_per_atom": 1, "magnetic_order": "antiferromagnetic"}, "notes_on_the_results": {"notes": ["In the calculated order, spins are parallel out to 2.76 Å, and opposed in 2/3 of the Fe2–Fe2 pairs at 3.82 Å and in none of the Fe1–Fe1 pairs at 3.86 Å. An element's sites are numbered as they come in the structure. The real crystal's pattern can be another.", "Spin–orbit coupling is added to the collinear state by second variation. In r²SCAN the spin moments within atomic spheres are Fe1 ±3.28; Fe2 ±3.48; Pt2 ±0.32 and 0.00; Pt3 ±0.26 μB. The magnetic atoms are taken to be those of Fe1 and Fe2.", "The easiest direction is [1 0.13 0]. Spins along c cost 0.253 meV per magnetic atom more, and along [−0.14 1 0], the hardest, 1.060. The barrier between the first two is K = 1.06 MJ/m³, to within about 0.09 from the k-points and how they are summed. The order has less symmetry than the crystal, and this is for the domain whose spins are reversed by the shortest step along [1 −1 0] and kept by that along [110].", "In meV per magnetic atom, the energy along c less that along [1 0.13 0] is made of +0.320 from spin–orbit coupling in second variation with smearing, +0.020 from removing the smearing and −0.087 from the dipolar fields between the atoms (without a sample's shape). Half the change in each element's spin–orbit energy is Fe −0.210, Pt +0.603. That splits what two elements cause together equally between them, and would add up to the first part if second order were exact.", "Orbital moments are means over a site's atoms, projected on orthogonalised (Löwdin) atomic orbitals, in second variation, and positive where parallel to the atom's spin.", "The dipolar part is summed over the spin density of the run without spin–orbit coupling. It leaves out each atom's field on itself, taking an atom to be all the points that lie nearest to it. With touching spheres as the atoms, it would be −0.086 meV per magnetic atom, in place of −0.087.", "In its projected form, r²SCAN sees the spin density only along the direction that is being tested, so a tilt of the spins away from that direction has no exchange field. Symmetry lets the spins cant when they lie along some of these directions. The projected form leaves out the energy of that canting, which can exceed the whole anisotropy, and reverse its sign.", "The finest k-mesh has 5,184 points. The directions' energies are summed on it by tetrahedra, which have no smearing but converge more slowly with the k-mesh. The density, the spin and orbital moments and the elements' shares have a Gaussian smearing of 0.1 eV. The PAW data and the cutoff, of 627 eV, are the defaults of the DFT code."]}, "run_times": {"this_property": ["r²SCAN single point (16 atoms, 192 k-points, spin-polarised): 86 s on 8 vCPUs (Intel Xeon).", "NumPy and SciPy, dipolar sum over the spin density: 11 s on 8 vCPUs (Intel Xeon).", "r²SCAN single point with force-theorem magnetic anisotropy, continued from the converged state, 2 runs (16 atoms, 192 k-points, spin-polarised): 19 min (1,536-point k-mesh for the non-self-consistent bands) and 46 min (5,184-point k-mesh for the non-self-consistent bands) on 8 vCPUs (Intel Xeon).", "Together these used 8.9 vCPU-hours."]}}